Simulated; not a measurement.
{"formula": "BaAu2O2", "space_group": "I4_1/amd", "property": "Mössbauer parameters", "of": {"nucleus": "197Au"}, "method": {"name": "r²SCAN", "program": "our DFT code", "known_error": "Those of linear gold(I) were 11 to 38% too small, and those of square-planar gold(III) up to 1.9 mm/s off, most of all where the measured one is near zero."}, "notes": ["Spin–orbit coupling is left out, which can move the gradients at and beside Au. In our tests it moved some heavy elements' by next to nothing, and Bi's in Bi₂Se₃ by over half.", "Where the asymmetry is near 1, the signs and Vzz's axis say little.", "The remaining notes are on the crystal's structure and ground state.", "In our tests on compounds of Rh, Ir, Pd, Pt or Au with oxygen or a halogen, the gap in r²SCAN was typically 30 to 50% narrower than HSE06's, which may itself be too wide.", "With spin–orbit coupling a gap in r²SCAN is usually too narrow, so it needn't be nearer the real one than the gap without."], "values": {"sites": {"Au": {"isomer_shift_mm_per_s": null, "quadrupole_splitting_mm_per_s": -4.61, "Vzz_1e21_V_per_m2": -39.1, "asymmetry": 0.84, "Vzz_axis": "towards a neighbouring O"}}}, "structure": {"origin_choice": 2, "cell": {"a": 6.006, "c": 10.615}, "sites": [["Ba", "4a", 0, 0.75, 0.125], ["Au", "8d", 0, 0, 0.5], ["O", "8e", 0, 0.25, 0.121]], "relaxed_in": "r²SCAN", "starting_structure": "a calculated one from the Open Quantum Materials Database"}, "ground_state": {"method": "r²SCAN", "program": "our DFT code", "energy_above_hull_meV_per_atom": 77, "magnetic_order": "none"}, "repeats": [{"of": "a Mössbauer calculation", "report": ["Where the record gives no value, any figure that this repeat has for it isn't a value either.", "Mössbauer parameters of ¹⁹⁷Au, by VASP in r²SCAN, for the crystal at rest and without moments. Every atom is held where it was in our DFT code's calculation of the quadrupole splitting.", "Au: quadrupole splitting −5.95 mm/s, from Vzz = −53.5 towards a neighbouring O and η = 0.54.", "The isomer shift isn't repeated, since VASP gives no density at a nucleus.", "Vzz is in 10²¹ V/m², and the splitting is for Q = +547 mb.", "Spin–orbit coupling is left out, which can move the gradients at and beside Au.", "The number of sites follows from the structure, which the repeat holds, so it isn't checked.", "In our repeats of about 150 crystals, VASP's gradients of over 10²¹ V/m² at Os to Hg differed in size from those of our DFT code by a median 19%, and were the larger four times in five."]}], "notes_on_the_results": {"notes": ["The parameters are for atoms at rest. Velocities are for the γ ray of 77.3 keV. The splitting has the sign of eQVzz, for the ground level's tabulated quadrupole moment Q of +547 mb (Stone, IAEA, INDC(NDS)-0833, 2021).", "At Au the isomer shift comes out as +2.39 mm/s.", "By Löwdin's projections in our DFT code, Au's d orbitals hold 9.52 electrons, and dxy + dx²−y² − (dxz + dyz)/2 − dz² is +0.38, with z along the axis of Vzz. These counts move charge from anions to cations, so they compare only between sites with like neighbours, and to about 0.03 electron. A positive imbalance makes Vzz more positive, but uneven p orbitals, which aren't counted, often outweigh it.", "The isomer shift is against a source in Pt, from the density at the nucleus by a straight line that is fitted to the measured shifts of 12 sites. It misses those by nearly a fifth of their range, so the shift isn't given as a value.", "The remaining notes are on the crystal's structure and ground state.", "The crystal's relaxation began in space group C2/c with 10 atoms in the primitive cell, and ended within 0.03 Å of the higher symmetry of space group I4_1/amd."]}, "run_times": {"this_property": ["Our DFT code, r²SCAN single point with electric field gradients (10 atoms, 200 k-points): 30 s on 4 vCPUs (Intel Xeon).", "Our DFT code, r²SCAN single point (10 atoms, 200 k-points): 20 s on 4 vCPUs (AMD EPYC).", "Together these used 3.3 vCPU-minutes."]}}